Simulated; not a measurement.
{"material": "Ca5Ir", "space_group": "Pnma (62)", "method": "Plane-wave PAW DFT in our DFT code, on a perfect, fully ordered crystal, which may really be disordered, or stable only at another pressure or temperature. The main method, r²SCAN, relaxed it at 0 K within its space group, and searched its primitive cell for a lower electronic or magnetic state. Its Fermi surface is in r²SCAN, PBEsol, LAK (the meta-GGA of Lebeda, Aschebrock and Kümmel), HSE06 and r²SCAN with spin–orbit coupling, all from that structure and any moments, with no further search. Spin–orbit coupling is left out unless it's named. The interpolated bands were cut into sheets at a row of energies, for a thermal mean at 295 K, and Chambers's formula was summed over the electrons' semiclassical orbits on them, without magnetic breakdown. Except in any section on phonons, the scattering isn't calculated. Every state is assumed to have either the same mean free path λ or the same relaxation time, whose size then cancels from the weak-field Hall coefficient. In r²SCAN, PBEsol, LAK, HSE06 and r²SCAN with spin–orbit coupling the sheets are the program's coarser ones, since the run with the usual ones failed. The Hall tensors for assumed scattering in r²SCAN, PBEsol, LAK, HSE06 and r²SCAN with spin–orbit coupling, at 295 K, and any bands' parts of them, come instead from further runs, in which our own code summed the weak-field limit of Chambers's formula over the sheets' triangles, with no orbits. Those sheets were cut at the usual accuracy, though in LAK and HSE06 without the program's optional refinement.", "definitions": "The Hall tensor R is that of E = (R B) × J, and is negative for electrons. Its mean is a third of its trace. The Hall density is 1/|eR|, from that mean, and counts the carriers only for a single round pocket. ρλ is the resistivity times an equal path, and its mean is that of the mean conductivity. The Hall mobility is the size of the mean R over the mean resistivity, so in an anisotropic metal it mixes directions. It's left out where the anisotropy is extreme, or puts it above the mobility for every choice of axes. The ballistic conductance is per area of the named plane. x lies along a, y in the plane of a and b, and z at right angles to both.", "tests": "Our tests, as shares of a Hall tensor's largest component (or of 0.5e-10 m³/C, if that is more), for assumed scattering: in the main method, finer meshes and sheets moved about 4,000 metals' tensors at 0 K by a median 0.3%, about one in 100 by over 10%, and the worst by 56%. Our own sum over the triangles stands in for the orbits where the usual sheets failed, where ρλ differs over tenfold between directions, or where the tensors at 0 and 295 K lie very far apart. In PBEsol, VASP with BoltzTraP2 repeated 131 cells of up to 8 atoms within a median 2.5% for equal paths and 5% for equal times, though a tenth were over about 20% off, and the worst 73%. The finer settings moved the mean transverse magnetoresistance at 100 T nm by a median 0.3% of itself and up to 20%, where it's over 0.001%. HSE06's k-mesh is twice as coarse as the others', and neither it nor the phonons' meshes were tested.", "lab_check": "Our Hall coefficients missed their lab check, which was fixed beforehand for equal paths. In 15 nonmagnetic compounds at room temperature, two of them silicides and none an aluminide, the main method's differed from the measured ones by a median 59%, with one sign wrong, and 5 of 14 elements' signs were wrong too. For equal times the compounds' differed by 57%, with no sign wrong. With the phonons' own scattering they differed by 39%, with no sign wrong, in the 14 that gave a value. Most of the measurements are of films or were read off figures, and three doubtful ones were left out. Other studies of three of our worst misses, which we looked for only afterwards, differ from those used by up to tenfold and lie nearer to ours, so these figures may overstate our errors up to twofold.", "doubts": ["Some of these results are doubtful; see the notes after them."], "with_the_phonons'_scattering": "Its phonons weren't calculated, so its stability is unchecked too.", "Hall_coefficient_at_295_K_for_assumed_scattering_1e-10_m3_C": {"r²SCAN": {"equal_mean_free_paths": {"field along a": -8.13, "field along b": -5.36, "field along c": -5.26, "mean": -6.25}, "equal_relaxation_times": {"field along a": -11.2, "field along b": -4.28, "field along c": -7.23, "mean": -7.58}}, "PBEsol": {"equal_mean_free_paths": {"field along a": -6.98, "field along b": -5.79, "field along c": -6.13, "mean": -6.3}, "equal_relaxation_times": {"field along a": -8.44, "field along b": -2.92, "field along c": -5.78, "mean": -5.71}}, "LAK": {"equal_mean_free_paths": {"field along a": -8.86, "field along b": -4.79, "field along c": -5.2, "mean": -6.28}, "equal_relaxation_times": {"field along a": -13.1, "field along b": -4.46, "field along c": -7.99, "mean": -8.53}}, "HSE06": {"equal_mean_free_paths": {"field along a": -9.49, "field along b": -4.36, "field along c": -5.61, "mean": -6.49}, "equal_relaxation_times": {"field along a": -12.0, "field along b": -4.03, "field along c": -8.02, "mean": -8.02}}, "r²SCAN with spin–orbit coupling": {"equal_mean_free_paths": {"field along a": -8.0, "field along b": -4.07, "field along c": -3.58, "mean": -5.21}, "equal_relaxation_times": {"field along a": -11.0, "field along b": -2.56, "field along c": -7.16, "mean": -6.92}}}, "its_mean_for_equal_paths": {"sign": "All 5 methods with a value have it negative, though they share that assumption.", "range_across_methods_1e-10_m3_C": 1.28, "as_percent_of_their_mean_size": 21.0}, "from_that_mean": {"r²SCAN": {"sign": "as of electrons", "Hall_density_1e22_per_cm3": 0.999, "Hall_density_per_atom": 0.34, "Hall_mobility_for_each_nm_of_path_cm2_V_s": 2.08}, "PBEsol": {"sign": "as of electrons", "Hall_density_1e22_per_cm3": 0.991, "Hall_density_per_atom": 0.337, "Hall_mobility_for_each_nm_of_path_cm2_V_s": 2.02}, "LAK": {"sign": "as of electrons", "Hall_density_1e22_per_cm3": 0.993, "Hall_density_per_atom": 0.338, "Hall_mobility_for_each_nm_of_path_cm2_V_s": 2.11}, "HSE06": {"sign": "as of electrons", "Hall_density_1e22_per_cm3": 0.962, "Hall_density_per_atom": 0.327, "Hall_mobility_for_each_nm_of_path_cm2_V_s": 2.28}, "r²SCAN with spin–orbit coupling": {"sign": "as of electrons", "Hall_density_1e22_per_cm3": 1.2, "Hall_density_per_atom": 0.407, "Hall_mobility_for_each_nm_of_path_cm2_V_s": 1.63}}, "by_band_in_r²SCAN_for_equal_paths": {"about": "The bands near the Fermi level, upwards in energy, but for those with next to no part. Two that a screw axis sticks together on a face of the zone count as one.", "bands": [{"percent_of_the_conductivity": 0.1, "part_of_the_mean_Hall_coefficient_1e-10_m3_C": 0.104}, {"percent_of_the_conductivity": 49.4, "part_of_the_mean_Hall_coefficient_1e-10_m3_C": 6.6}, {"percent_of_the_conductivity": 42.6, "part_of_the_mean_Hall_coefficient_1e-10_m3_C": -8.57}, {"percent_of_the_conductivity": 7.9, "part_of_the_mean_Hall_coefficient_1e-10_m3_C": -4.36}, {"percent_of_the_conductivity": 0.0, "part_of_the_mean_Hall_coefficient_1e-10_m3_C": -0.012}]}, "magnetoresistance": {"about": "The rise of the resistivity in a field, in % and to no finer than 0.001, for equal paths. It depends only on the field times the path. A mean is over fields and currents along x, y and z. These values have no lab check.", "transverse_mean": {"r²SCAN": {"100 T nm": 6.9, "1000 T nm": 110.0}, "PBEsol": {"100 T nm": 6.6, "1000 T nm": 100.0}, "LAK": {"100 T nm": 7.0, "1000 T nm": 110.0}, "HSE06": {"100 T nm": 7.6, "1000 T nm": 110.0}, "r²SCAN with spin–orbit coupling": {"100 T nm": 7.9, "1000 T nm": 130.0}}, "longitudinal_mean": {"r²SCAN": {"100 T nm": 4.5, "1000 T nm": 49.0}, "PBEsol": {"100 T nm": 4.0, "1000 T nm": 45.0}, "LAK": {"100 T nm": 4.5, "1000 T nm": 49.0}, "HSE06": {"100 T nm": 5.0, "1000 T nm": 54.0}, "r²SCAN with spin–orbit coupling": {"100 T nm": 3.8, "1000 T nm": 36.0}}, "in_r²SCAN_at_100_T_nm": {"field along x": {"current along x": 4.8, "current along y": 5.6, "current along z": 6.3}, "field along y": {"current along x": 8.6, "current along y": 3.9, "current along z": 8.3}, "field along z": {"current along x": 6.9, "current along y": 5.9, "current along z": 4.7}}}, "Fermi_surface": {"r²SCAN": {"rho_lambda_1e-16_ohm_m2": {"along a": 29.7, "along b": 31.5, "along c": 29.1, "mean": 30.1}, "mean_speed_1e5_m_s": 3.7, "ballistic_conductance_1e15_S_m2": {"(001)": 0.258, "(100)": 0.257, "(010)": 0.242, "(110)": 0.252, "(101)": 0.246, "(011)": 0.258, "(111)": 0.248}}, "PBEsol": {"rho_lambda_1e-16_ohm_m2": {"along a": 31.9, "along b": 32.0, "along c": 29.9, "mean": 31.2}, "mean_speed_1e5_m_s": 3.3, "ballistic_conductance_1e15_S_m2": {"(001)": 0.25, "(100)": 0.241, "(010)": 0.235, "(110)": 0.239, "(101)": 0.236, "(011)": 0.25, "(111)": 0.238}}, "LAK": {"rho_lambda_1e-16_ohm_m2": {"along a": 28.9, "along b": 31.3, "along c": 29.4, "mean": 29.8}, "mean_speed_1e5_m_s": 3.82, "ballistic_conductance_1e15_S_m2": {"(001)": 0.256, "(100)": 0.263, "(010)": 0.242, "(110)": 0.256, "(101)": 0.248, "(011)": 0.257, "(111)": 0.249}}, "HSE06": {"rho_lambda_1e-16_ohm_m2": {"along a": 28.8, "along b": 28.5, "along c": 28.2, "mean": 28.5}, "mean_speed_1e5_m_s": 4.64, "ballistic_conductance_1e15_S_m2": {"(001)": 0.269, "(100)": 0.268, "(010)": 0.263, "(110)": 0.264, "(101)": 0.256, "(011)": 0.27, "(111)": 0.259}}, "r²SCAN with spin–orbit coupling": {"rho_lambda_1e-16_ohm_m2": {"along a": 31.8, "along b": 33.3, "along c": 30.9, "mean": 32.0}, "mean_speed_1e5_m_s": 3.45, "ballistic_conductance_1e15_S_m2": {"(001)": 0.24, "(100)": 0.239, "(010)": 0.226, "(110)": 0.236, "(101)": 0.232, "(011)": 0.242, "(111)": 0.234}}}, "at_0_K": {"Hall_coefficient_1e-10_m3_C": {"r²SCAN": {"equal_mean_free_paths": {"field along a": -10.3, "field along b": -7.13, "field along c": -7.58, "mean": -8.33}, "equal_relaxation_times": {"field along a": -11.8, "field along b": -5.79, "field along c": -9.32, "mean": -8.97}}}, "largest_change_of_a_component_with_finer_meshes_and_sheets_in_r²SCAN": {"equal_mean_free_paths": {"1e-10_m3_C": 0.035, "percent_of_the_largest_component": 0.3}, "equal_relaxation_times": {"1e-10_m3_C": 0.028, "percent_of_the_largest_component": 0.2}}}, "copper_calculated_likewise": {"Hall_coefficient_at_295_K_1e-10_m3_C": {"with_the_phonons'_scattering": {"r²SCAN": -0.399, "PBEsol": -0.389, "RPBE": -0.477}, "equal_mean_free_paths": {"r²SCAN": -0.357, "PBEsol": -0.358, "LAK": -0.35, "HSE06": -0.375}, "equal_relaxation_times": {"r²SCAN": -0.452, "PBEsol": -0.453, "LAK": -0.444, "HSE06": -0.472}}, "transverse_magnetoresistance_at_100_T_nm_percent": {"r²SCAN": 0.027, "PBEsol": 0.027, "LAK": 0.027, "HSE06": 0.028}}, "structure_in_r²SCAN": {"conventional_cell": {"lengths_A": [7.6284, 15.7445, 6.7969], "angles_deg": [90.0, 90.0, 90.0]}, "primitive_vectors_A": [[7.6284, 0.0, 0.0], [0.0, 15.7445, 0.0], [0.0, 0.0, 6.7969]], "fractional_sites": [["Ca", 0.0912, 0.25, 0.1559], ["Ca", 0.4088, 0.75, 0.6559], ["Ca", 0.9088, 0.75, 0.8441], ["Ca", 0.5912, 0.25, 0.3441], ["Ca", 0.0338, 0.6462, 0.3214], ["Ca", 0.4662, 0.3538, 0.8214], ["Ca", 0.9662, 0.1462, 0.6786], ["Ca", 0.5338, 0.8538, 0.1786], ["Ca", 0.9662, 0.3538, 0.6786], ["Ca", 0.5338, 0.6462, 0.1786], ["Ca", 0.0338, 0.8538, 0.3214], ["Ca", 0.4662, 0.1462, 0.8214], ["Ca", 0.1943, 0.5667, 0.8586], ["Ca", 0.3057, 0.4333, 0.3586], ["Ca", 0.8057, 0.0667, 0.1414], ["Ca", 0.6943, 0.9333, 0.6414], ["Ca", 0.8057, 0.4333, 0.1414], ["Ca", 0.6943, 0.5667, 0.6414], ["Ca", 0.1943, 0.9333, 0.8586], ["Ca", 0.3057, 0.0667, 0.3586], ["Ir", 0.2604, 0.25, 0.534], ["Ir", 0.2396, 0.75, 0.034], ["Ir", 0.7396, 0.75, 0.466], ["Ir", 0.7604, 0.25, 0.966]]}, "notes_on_the_results": {"doubts": ["In HSE06 the program warned of a possible lower state, with a gap or unpaired spins, though true metals can get that warning too. None was searched for."]}, "run_times": ["relaxation of the crystal in our DFT code, with no result as it ran out of memory: 942 s on 32 vCPUs (AMD EPYC).", "r²SCAN relaxation of the crystal, with a search for lower electronic states, in our DFT code (24 atoms): 61 s on one H100.", "r²SCAN Fermi sheets at 295 K, with their orbits in a magnetic field, in our DFT code, in which at least one calculation stopped for want of memory: 702 s on 16 vCPUs (Intel Xeon).", "r²SCAN Fermi sheets at 295 K, with their orbits in a magnetic field, in our DFT code (24 atoms): 1,272 s on 16 vCPUs (Intel Xeon).", "r²SCAN Fermi sheets at 0 K, with their orbits in a magnetic field, in our DFT code, 2 runs (24 atoms): 217 to 430 s each on 16 vCPUs (Intel Xeon).", "PBEsol Fermi sheets at 295 K, with their orbits in a magnetic field, in our DFT code, in which at least one calculation stopped for want of memory: 455 s on 16 vCPUs (AMD EPYC).", "PBEsol Fermi sheets at 295 K, with their orbits in a magnetic field, in our DFT code (24 atoms): 475 s on 16 vCPUs (Intel Xeon).", "LAK Fermi sheets at 295 K, with their orbits in a magnetic field, in our DFT code, in which at least one calculation stopped for want of memory: 430 s on 16 vCPUs (Intel Xeon).", "LAK Fermi sheets at 295 K, with their orbits in a magnetic field, in our DFT code (24 atoms): 672 s on 16 vCPUs (Intel Xeon).", "HSE06 Fermi sheets at 295 K, with their orbits in a magnetic field, in our DFT code, in which at least one calculation stopped for want of memory: 517 s on 16 vCPUs (Intel Xeon).", "HSE06 Fermi sheets at 295 K, with their orbits in a magnetic field, in our DFT code (24 atoms): 519 s on 16 vCPUs (Intel Xeon).", "r²SCAN with spin–orbit coupling Fermi sheets at 295 K, with their orbits in a magnetic field, in our DFT code, in which at least one calculation stopped for want of memory: 1,201 s on 16 vCPUs (AMD EPYC).", "r²SCAN with spin–orbit coupling Fermi sheets at 295 K, with their orbits in a magnetic field, in our DFT code (24 atoms): 538 s on 16 vCPUs (Intel Xeon).", "r²SCAN Fermi sheets at 295 K, for the sum over their triangles, in our DFT code (24 atoms): 2,885 s on 16 vCPUs (Intel Xeon).", "PBEsol Fermi sheets at 295 K, for the sum over their triangles, in our DFT code, 2 runs (24 atoms): 264 to 3,652 s each on 16 vCPUs (Intel Xeon).", "LAK Fermi sheets at 295 K, for the sum over their triangles, in our DFT code (24 atoms): 492 s on 16 vCPUs (AMD EPYC).", "HSE06 Fermi sheets at 295 K, for the sum over their triangles, in our DFT code (24 atoms): 464 s on 16 vCPUs (AMD EPYC).", "r²SCAN with spin–orbit coupling Fermi sheets at 295 K, for the sum over their triangles, in our DFT code, in which at least one calculation stopped for want of memory, 2 runs: 294 to 461 s each on 16 vCPUs (AMD EPYC, Intel Xeon).", "r²SCAN with spin–orbit coupling Fermi sheets at 295 K, for the sum over their triangles, in our DFT code, 2 runs (24 atoms): 515 to 6,830 s each on 32 vCPUs (Intel Xeon)."]}